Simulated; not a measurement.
{"formula": "VMnCo4Si2", "space_group": "R-3m", "property": "magnetocrystalline anisotropy and orbital moments", "method": {"name": "r²SCAN with spin–orbit coupling, in the projected form, by second variation, summed by tetrahedra", "program": "dft", "known_error": "On 20 ferromagnetic metals in our tests, given their measured structures and orders, it had the measured easy direction for 16 and the anisotropy constant within a factor of two for 10, but another order can reverse its sign. r²SCAN has no unique form for spins that can tilt. On 60 random magnets with small cells, in the DFT code but with smearing, older PAW data and coarser k-meshes, the spin–orbit part in its multicollinear form, which we trust less, differed from the projected form's by a median of 21%, and had the other sign for 6. In the projected form, second variation came within 10% of self-consistent runs for 56 of the 58 of those that had both."}, "notes": ["The anisotropy is for 0 K, and includes the dipolar energy. We haven't tested the orbital moments against measurements.", "An element's sites are numbered as they come in the structure.", "The remaining notes are on the crystal's structure and ground state.", "r²SCAN puts the magnetic metals Cr, Fe and Co too low in energy beside many of their compounds, so one that has been made can seem unstable, most of all where that element is among its competing phases.", "r²SCAN can give a metal moments that are too large, or that the real one lacks, and can choose the wrong order."], "structure": {"cell": {"a": 3.973, "c": 19.433}, "sites": [["V", "3a", 0, 0, 0], ["Mn", "3b", 0, 0, 0.5], ["Co", "6c", 0, 0, 0.1239], ["Co", "6c", 0, 0, 0.3742], ["Si", "6c", 0, 0, 0.2491]], "relaxed_in": "r²SCAN", "starting_structure": "a calculated one from the Materials Project"}, "values": {"anisotropy_constant_MJ_per_m3": -0.2, "anisotropy_energy_meV_per_magnetic_atom": -0.023, "easy_plane_at_right_angles_to": "c", "direction_is_clear_of_the_k_point_error": true, "field_that_turns_it_out_of_the_plane_T": 0.49, "spin_magnetisation_T": 1.05, "orbital_moments_μB": {"spins along c": {"V": 0.007, "Mn": 0.015, "Co1": 0.029, "Co2": 0.022}, "spins along a": {"V": 0.007, "Mn": 0.013, "Co1": 0.026, "Co2": 0.022}}}, "ground_state": {"method": "r²SCAN", "program": "dft", "energy_above_hull_meV_per_atom": 8, "magnetic_order": "ferromagnetic"}, "notes_on_the_results": {"notes": ["Spin–orbit coupling is added to the collinear state by second variation. In r²SCAN the spin moments within atomic spheres are V 0.37, Mn 3.27, Co1 1.23, Co2 1.12 μB. The magnetic atoms are taken to be those of Mn, Co1 and Co2.", "The spins lie in the plane at right angles to c. Along c they cost 0.0226 meV per magnetic atom more, so K = −0.205 MJ/m³, to within about 0.003 from the k-points and how they are summed.", "In meV per magnetic atom, the energy along a less that along c is made of −0.0160 from spin–orbit coupling in second variation with smearing, −0.0002 from removing the smearing and −0.0065 from the dipolar fields between the atoms (without a sample's shape). Half the change in each element's spin–orbit energy is V +0.0022, Mn −0.0012, Co −0.0167, Si −0.0004. That splits what two elements cause together equally between them, and would add up to the first part if second order were exact.", "Orbital moments are means over a site's atoms, projected on orthogonalised (Löwdin) atomic orbitals, in second variation, and positive where parallel to the atom's spin.", "As a magnet it has no easy axis, and so no magnetic hardness.", "The dipolar part is summed over the spin density of the run without spin–orbit coupling. It leaves out each atom's field on itself, taking an atom to be all the points that lie nearest to it.", "In its projected form, r²SCAN sees the spin density only along the direction that is being tested, so a tilt of the spins away from that direction has no exchange field.", "The finest k-mesh has 4,000 points. The directions' energies are summed on it by tetrahedra, which have no smearing but converge more slowly with the k-mesh. The density, the spin and orbital moments and the elements' shares have a Gaussian smearing of 0.1 eV. The PAW data and the cutoff, of 561 eV, are the defaults of the DFT code.", "The remaining notes are on the crystal's structure and ground state.", "The crystal lies 8 meV per atom above another structure of this formula, one from our own calculations in space group P4/mmm."]}, "run_times": {"this_property": ["r²SCAN single point (8 atoms, 500 k-points, spin-polarised): 52 s on 4 vCPUs (Intel Xeon).", "NumPy and SciPy, dipolar sum over the spin density: 9 s on 4 vCPUs (Intel Xeon).", "r²SCAN single point with force-theorem magnetic anisotropy, continued from the converged state (8 atoms, 500 k-points, 4,000-point k-mesh for the non-self-consistent bands, spin-polarised): 6.0 min on 4 vCPUs (Intel Xeon).", "Together these used 28 vCPU-minutes."]}}